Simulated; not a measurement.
{"formula": "PtGa", "space_group": "Pnma", "property": "optical response and colour of a metal", "method": {"name": "r²SCAN", "program": "dft", "known_error": "In our tests on 21 metals, its reflectance near 633 nm missed the measured one by 4 percentage points in the median, but by 19 to 28 in copper, TiN and AuAl₂, and in an earlier test by 38 in VN."}, "notes": ["The spectrum is that of independent particles, without local fields or spin–orbit coupling. The free electrons' damping isn't calculated, but taken as 0.1 eV. The transitions between bands are smeared by 0.1 eV, and their lifetimes, which would smooth peaks and dips, are left out.", "A reflectance is a flat surface's at normal incidence, and the colour is that of its mirror reflection in daylight. They and ε are means over polarisations. The film is free-standing and has that mean ε, and the sunlight is AM1.5G. The sphere is far smaller than the wavelength, and a value for a range is a mean over photon energy.", "The lowest plasmon is taken as the first energy at which ε₁ rises through zero with an ε₂ under 2, or under 5 if that zero is sharp. The strongest peak of energy loss can lie far higher. Over 8 eV ε₁ often grazes zero, so the plasmon can be many eV wide, and another zero could have counted. Its energy hasn't been tested against measurement."], "structure": {"cell": {"a": 5.498, "b": 3.762, "c": 6.457}, "sites": [["Pt", "4c", 0.0063, 0.25, 0.2303], ["Ga", "4c", 0.2197, 0.25, 0.5842]], "relaxed_in": "r²SCAN", "starting_structure": "a calculated one from the Alexandria database"}, "values": {"unscreened_plasma_energy_of_free_electrons_eV": 6.59, "least_unscreened_plasma_energy_over_polarisations_eV": 4.25, "polarisation_of_plasmon_and_onset": "along b", "lowest_plasmon_eV": 14.66, "interband_onset_eV": null, "reflectance_percent": {"450 nm": 52, "550 nm": 51, "633 nm": 52, "650 nm": 52}, "permittivity_at_633_nm": {"ε1": -2.4, "ε2": 16}, "interband_ε2": {"0.5 eV": 25, "0.75 eV": 14, "1 eV": 14, "1.25 eV": 11, "1.5 eV": 11, "2 eV": 15, "3 eV": 12, "5 eV": 8.6}, "plasmonic_quality_−ε1/ε2_at_633_nm": 0.15, "colour_CIELAB": {"L*": 77, "a*": 1, "b*": 0, "C*": 1}, "sunlight_absorbed_by_an_opaque_piece_percent": 39, "daylight_through_a_10_nm_film_percent": 29, "width_of_hyperbolic_range_eV": 0.0, "absorption_of_a_small_sphere_in_water_um2_per_um3": {"400 to 700 nm": 14, "700 to 1350 nm": 7.4}, "mean_interband_ε2_from_800_to_2500_nm": 13}, "ground_state": {"method": "r²SCAN", "program": "dft", "energy_above_hull_meV_per_atom": 0, "magnetic_order": "none"}, "notes_on_the_results": {"notes": ["The free electrons' plasma energy is 6.59 eV (4.3 along a, 7.7 along b and 7.3 along c). The plasmon is given for light polarised along b, where the crystal conducts best. With the transitions between bands, the lowest plasmon lies at 14.66 eV, where that polarisation's ε₁ rises through zero and ε₂, with the free electrons' part, is 1.7.", "Up to 8 eV, the mean ε₂ of the transitions between bands has a local peak of 16 at 1.9 eV. For light polarised along b, the ε₂ of the transitions between bands is already over 1 at 0.3 eV, the lowest energy that is looked at, so no onset is given. A clear window, in which it stays under 1 just above the plasmon, is looked for only where the plasmon lies under 5 eV.", "At 633 nm, by axis, ε is 7.5 + 9.1i along a, −11 + 20i along b and −3.7 + 19i along c. Depending on the polarisation, it reflects 35% along a, 66% along b and 57% along c, a contrast of 31 points.", "The absorption of a small sphere of it in water has no strong, clear peak between 0.5 and 5 eV, but rises to 60 μm² per μm³ by 5 eV. The sphere's plasmon needs ε₁ near −3.5 and a small ε₂.", "From 1.25 eV to 4.69 eV, ε₁ is negative for one polarisation and positive for another, and that is the widest of several such stretches. But to count as hyperbolic it has to be larger in size than ε₂ in both, and no such range is 0.05 eV wide. Within that stretch it comes nearest at 3.00 eV, where ε is 9.6 + 11i along a, −5.4 + 12i along b and −7.6 + 12i along c."]}, "run_times": {"this_property": ["r²SCAN single point with independent-particle optics (8 atoms, 450 k-points, 225-point k-mesh for the optics, 125 bands, k·p interpolation between the k-points): 2.6 min on 4 vCPUs (Intel Xeon)."]}}